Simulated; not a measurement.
{"material": "amorphous Al₅₅Si₄₅ oxynitride with 29% N", "nominal_atomic_percent": {"Al": 21.94, "N": 17.43, "O": 42.67, "Si": 17.95}, "how_its_cells_were_made": "The learned potential PET-MAD-S 1.6 cooled 6 melts of about 99 atoms (starting temperature 3600 to 4200 K) at 80 to 92 K/ps, with its pressure corrected to DFT's, to 45% of their starting temperature, and then to 300 K in a few ps. VASP, in r²SCAN+rVV10 without spin, then relaxed each glass's atoms and volume at 0 K. Springs kept the hot anions from pairing. So fast a quench leaves more disorder than a real glass has, and the composition may really crystallise or unmix.", "cell": "Number 1 of 6. One cell's values scatter about the glass's.", "atoms_in_the_cell": {"Al": 21, "N": 17, "O": 42, "Si": 18}, "structure": {"method": "A learned potential's quench, last relaxed in r²SCAN+rVV10 by our DFT code.", "cubic_cell_side_angstrom": 10.352, "positions_angstrom": {"Al": [[1.17, 5.29, 9.36], [4.64, 6.1, 2.35], [4.04, 10.32, 5.76], [6.11, 2.82, 8.61], [9.67, 0.41, 1.22], [1.91, 1.53, 4.78], [9.87, 5.99, 6.83], [2.36, 6.93, 3.74], [6.83, 7.64, 2.98], [6.31, 0.01, 9.88], [8.68, 0.76, 4.28], [1.98, 2.74, 9.3], [8.89, 3.17, 5.58], [7.04, 0.57, 6.87], [3.87, 4.5, 10.24], [2.75, 5.39, 7.3], [2.86, 7.57, 0.54], [0.2, 9.1, 3.81], [6.34, 3.3, 3.39], [6.53, 8.13, 5.96], [9.31, 3.84, 0.92]], "N": [[2.67, 9.61, 6.79], [8.09, 5.19, 0.38], [1.69, 0.96, 8.94], [2.7, 4.42, 8.86], [2.77, 8.08, 2.33], [6.95, 1.2, 3.33], [7.62, 9.22, 6.98], [8.2, 6.52, 3.48], [5.56, 1.0, 0.86], [7.51, 3.01, 1.61], [4.37, 6.43, 0.47], [2.77, 0.41, 1.32], [10.12, 4.65, 2.45], [1.77, 2.9, 3.53], [0.07, 3.8, 9.7], [4.26, 10.18, 3.77], [0.38, 9.54, 0.38]], "O": [[3.58, 2.45, 10.12], [5.75, 0.53, 5.65], [3.21, 5.35, 3.24], [6.65, 7.78, 1.25], [9.64, 2.35, 4.14], [9.65, 7.55, 6.33], [5.34, 7.04, 3.56], [6.98, 6.43, 5.88], [2.77, 8.87, 9.77], [9.78, 3.26, 7.08], [7.96, 0.44, 0.62], [9.45, 10.16, 2.85], [9.65, 7.35, 1.56], [10.33, 9.71, 7.68], [1.68, 10.17, 3.81], [0.99, 1.28, 6.21], [5.49, 8.9, 9.62], [3.51, 6.89, 7.75], [5.82, 4.75, 2.16], [3.47, 1.73, 5.67], [4.83, 8.56, 6.15], [7.49, 4.0, 4.58], [2.61, 7.24, 5.4], [1.0, 5.78, 7.63], [5.02, 3.42, 4.49], [6.6, 6.68, 9.14], [9.18, 7.49, 9.44], [0.52, 7.23, 3.69], [10.13, 2.18, 1.59], [7.84, 3.01, 8.86], [9.58, 9.74, 5.16], [2.56, 4.31, 1.14], [3.13, 4.31, 6.03], [6.84, 9.03, 4.19], [5.26, 3.16, 7.16], [9.34, 5.06, 5.45], [5.64, 3.96, 9.99], [4.13, 2.71, 2.29], [8.11, 1.55, 5.87], [6.3, 1.03, 8.44], [1.23, 6.82, 10.33], [8.74, 5.36, 8.15]], "Si": [[6.99, 1.4, 1.61], [5.72, 7.47, 10.29], [9.26, 9.05, 6.66], [9.71, 6.3, 2.79], [2.97, 9.73, 2.74], [1.93, 10.16, 10.21], [8.12, 6.25, 9.44], [2.91, 3.79, 2.65], [1.36, 0.22, 7.39], [4.0, 1.58, 1.08], [3.32, 8.03, 6.64], [9.22, 3.71, 8.48], [0.2, 3.09, 2.97], [10.3, 7.91, 0.21], [5.89, 0.05, 4.05], [7.87, 5.61, 4.84], [4.28, 3.2, 5.87], [6.74, 4.32, 0.85]]}}, "density": {"method": "The volume that VASP's r²SCAN+rVV10 gave after the learned potential's quench.", "known_error": "It was 4% from the measured density (root mean square) in 45 oxide glasses and dense films.", "g_per_cm3": 2.97}, "thermal_conductivity": {"method": "Calculated by the harmonic theory of Allen and Feldman, in r²SCAN+rVV10 without spin, by our plane-wave PAW DFT code. That relaxed the cell's atoms again at its volume, to 0.003 eV/Å, and found its force constants by perturbation theory, at 500 eV and Γ. They were interpolated to 4×4×4 wavevectors, with the long-ranged forces of the Born charges. A mode's diffusivity sums its couplings to the others by the heat flux, and we gave that sum's delta function a Gaussian's standard deviation of 1.6 meV, which is four spacings of the lower half of the modes. The modes have Bose–Einstein statistics, and the structure is frozen at every temperature. Anharmonicity, the long free paths of sound waves, any electrons' heat and a film's interfaces are left out.", "known_error": "It usually reads low, and it failed its check on films. For about 55 bulk oxide glasses at room temperature, it gave a median 0.8 of the measured value, and 0.65 to 1.1 for eight in ten. About a quarter of those were measured as diffusivities, which we multiplied by our own heat capacities. For 19 oxide and nitride films the median was 0.8 too, but that range was 0.5 to 1.6, and it predicted the changes between one laboratory's films no better than assuming none. In–Zn and In–Ga–Zn oxides read 0.45 to 0.75, and no oxide of Hf or Zr could be checked. Other temperatures are nearly unchecked, and the cold values can be much lower still, as Si₃N₄'s was at 100 K.", "cautions": ["Some of these results are doubtful; see the notes after them."], "at_300_k_w_per_m_k": 1.26, "along_x_y_and_z_at_300_k_w_per_m_k": [1.31, 1.4, 1.08], "by_temperature_w_per_m_k": {"100 K": 0.505, "150 K": 0.785, "200 K": 0.994, "250 K": 1.15, "300 K": 1.26, "400 K": 1.41, "500 K": 1.5, "600 K": 1.56}, "notes_on_the_results": {"cautions": ["In this cell, halving or doubling the Gaussian changes the value at 100 K by 12%."]}}, "dielectric_response": {"method": "Perturbation theory in r²SCAN+rVV10 by our DFT code, on a shifted 2×2×2 mesh, with the ions' part from the harmonic modes at Γ. One soft mode can dominate that part in a cell.", "known_error": "These weren't themselves checked against measurements. In 356 oxide cells both constants were a median 2% above those of a method in VASP, whose static constant erred by about 25% against measured oxides. That one was 1.6 to 1.8 times too high for five of nine films with much La or Zr, and only 0.4 to 0.6 of the four highest measured constants, those of Nb₂O₅, SrTa₂O₆, LaLuO₃ and a bismuth borate.", "electronic_dielectric_constant": 3.05, "static_dielectric_constant": 7.56, "mean_born_charges_e": {"Al": 2.8, "N": -2.19, "O": -1.86, "Si": 3.14}}, "run_times": ["r²SCAN+rVV10 relaxation, perturbation theory with a field and Allen–Feldman sums in our DFT code (98 atoms): 341 s on 16 vCPUs (AMD EPYC)."]}